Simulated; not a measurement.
{"formula": "SrCaAg2F6", "space_group": "P2_1/c", "property": "spin–orbit splittings at the band edges", "method": {"name": "r²SCAN with spin–orbit coupling", "program": "dft", "known_error": "In our tests on 11 semiconductors with no atom heavier than tellurium, r²SCAN's split-off energies were typically 5% under the measured ones (in Carrier and Wei, arXiv:cond-mat/0403409), while its gaps are usually too narrow, and its spin splittings have had only one test against measurement (Sakano et al., arXiv:1205.3005)."}, "notes": ["The bands, and so the gap, were made self-consistent with spin–orbit coupling, with no atom moved.", "The crystal has an inversion, which with time reversal keeps every level twofold, so no band's spins are split.", "Coordinates of k are in the reciprocal axes of the conventional cell.", "The remaining notes are on the crystal's structure and ground state.", "r²SCAN puts Cu's and Ag's filled d levels too high, so such a compound's gap is typically 1 to 2 eV too narrow, and can close."], "structure": {"cell": {"a": 5.97, "b": 6.201, "c": 10.456, "beta": 124.26}, "sites": [["Ag", "4e", 0.2695, 0.0609, 0.7504], ["Sr", "2a", 0, 0, 0], ["Ca", "2d", 0.5, 0, 0.5], ["F", "4e", 0.1291, 0.0834, 0.2608], ["F", "4e", 0.262, 0.6778, 0.0709], ["F", "4e", 0.4051, 0.1957, 0.0765]], "relaxed_in": "r²SCAN", "starting_structure": "a calculated one from the Alexandria database"}, "values": {"r²SCAN_gap_without_the_coupling_eV": 2.68, "r²SCAN_gap_with_the_coupling_eV": 2.61, "valence_top_at": "near k = (0.47, 0.01, −0.31)", "conduction_bottom_at": "Γ", "valence_spin_splitting_meV": 0, "valence_spin_splitting_coefficient_α_eV_Å": 0, "conduction_spin_splitting_meV": 0, "conduction_spin_splitting_coefficient_α_eV_Å": 0}, "ground_state": {"method": "r²SCAN", "program": "dft", "energy_above_hull_meV_per_atom": 94, "magnetic_order": "none"}, "notes_on_the_results": {"notes": ["Without the coupling, neither edge is a threefold level that lies clear of the other bands, so no split-off energy is given."]}, "run_times": {"this_property": ["r²SCAN+SOC single point with band energies (20 atoms, 36 k-points, with a search for the band edges over many further k-points): 24 s on 16 vCPUs (AMD EPYC)."]}}